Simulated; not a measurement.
{"formula": "Ba4InSbO8", "space_group": "Cmmm", "property": "Seebeck coefficient against doping and temperature", "of": {"carriers": "electrons"}, "method": {"name": "Boltzmann equation at a constant relaxation time, on HSE06's bands with spin–orbit coupling, as our own script fitted them to its levels and r²SCAN's", "program": "The DFT code and BoltzTraP2 26.3.1", "known_error": "In our only tests with gaps over 1 eV in r²SCAN, on three oxides and TiCoSb, whose gaps reach 2.2 eV, it fell short of all 14 measured coefficients, typically by a third."}, "notes": ["BoltzTraP2 interpolated the bands from 153 k-points that symmetry leaves distinct, and misses further points near the edges by about 2 meV.", "Each mass is that of one parabolic band with as many electrons and the same conductivity or Seebeck coefficient.", "The values without an axis are for grains of all orientations side by side.", "While one sign of carrier conducts, the coefficient depends on how the relaxation time changes with energy, and not on its length. The second set of values has scattering in proportion to the density of states, which in doped crystals missed measurements by more, nearly always falling short, and sometimes had the wrong sign.", "The highest power factor is sought among the dopings of 10¹⁷ to 10²¹ per cm³ that give the coefficient the carriers' own sign, and leave the Fermi level within 0.5 eV of the gap.", "Doping only moves the Fermi level in the static crystal's bands, which is crude at 10²¹ per cm³. Phonon drag and polarons are left out, and whether the crystal can be so doped or so heated isn't calculated.", "The remaining notes are on the crystal's structure and ground state.", "The gap in r²SCAN is typically 20 to 30% too narrow, by our tests."], "caution": "Some of these results are doubtful; see the notes after them.", "structure": {"cell": {"a": 5.903, "b": 13.291, "c": 5.919}, "sites": [["Ba", "4i", 0, 0.3538, 0], ["Ba", "4j", 0, 0.1457, 0.5], ["In", "2a", 0, 0, 0], ["Sb", "2c", 0.5, 0, 0.5], ["O", "4i", 0, 0.1598, 0], ["O", "4j", 0, 0.348, 0.5], ["O", "8o", 0.2608, 0, 0.2641]], "relaxed_in": "r²SCAN", "starting_structure": "a calculated one from the Materials Project"}, "values": {"net_doping_per_cm3": [1e+18, 1e+19, 1e+20, 1e+21], "seebeck_coefficient_microvolt_per_K": {"300 K": [-372, -184, -55, null], "600 K": [-463, -269, -104, null], "900 K": [-518, -322, -144, null]}, "seebeck_coefficient_with_scattering_by_density_of_states_microvolt_per_K": {"300 K": [-323, -143, -32, null], "600 K": [-412, -220, -65, null], "900 K": [-463, -268, -94, null]}, "seebeck_coefficient_by_axis_microvolt_per_K": {"a": {"300 K": [-374, -186, -57, null], "600 K": [-466, -272, -109, null], "900 K": [-524, -328, -152, null]}, "b": {"300 K": [-370, -182, -51, null], "600 K": [-456, -262, -94, null], "900 K": [-505, -308, -127, null]}, "c": {"300 K": [-373, -186, -57, null], "600 K": [-466, -272, -108, null], "900 K": [-524, -328, -152, null]}}, "conductivity_over_relaxation_time_1e18_per_ohm_m_s": {"300 K": [0.071, 0.7, 6.4, null], "600 K": [0.068, 0.67, 6.3, null], "900 K": [0.065, 0.64, 6.1, null]}, "conductivity_over_relaxation_time_by_axis_1e18_per_ohm_m_s": {"a": {"300 K": [0.07, 0.7, 6.7, null], "600 K": [0.068, 0.68, 6.6, null], "900 K": [0.067, 0.67, 6.5, null]}, "b": {"300 K": [0.072, 0.71, 6.1, null], "600 K": [0.067, 0.66, 5.8, null], "900 K": [0.061, 0.61, 5.4, null]}, "c": {"300 K": [0.07, 0.69, 6.6, null], "600 K": [0.068, 0.67, 6.5, null], "900 K": [0.066, 0.66, 6.4, null]}}, "fermi_level_above_the_conduction_band_bottom_eV": {"300 K": [-0.05, 0.03, 0.19, null], "600 K": [-0.15, -0.02, 0.18, null], "900 K": [-0.27, -0.09, 0.15, null]}, "conductivity_mass_in_electron_masses": {"300 K": [0.4, 0.4, 0.44, null], "600 K": [0.42, 0.42, 0.45, null], "900 K": [0.44, 0.44, 0.46, null]}, "seebeck_mass_in_electron_masses": {"300 K": [0.39, 0.39, 0.4, null], "600 K": [0.39, 0.4, 0.41, null], "900 K": [0.4, 0.4, 0.42, null]}, "highest_power_factor_over_relaxation_time_1e10_W_per_m_K2_s": {"300 K": 2.5, "600 K": 7.0, "900 K": 13}, "doping_at_that_power_factor_per_cm3": {"300 K": 2e+19, "600 K": 6e+19, "900 K": 1e+20}, "seebeck_coefficient_at_that_power_factor_microvolt_per_K": {"300 K": -131, "600 K": -134, "900 K": -135}, "gap_of_these_bands_eV": 4.18}, "ground_state": {"method": "r²SCAN", "program": "dft", "energy_above_hull_meV_per_atom": 0, "magnetic_order": "none"}, "notes_on_the_results": {"notes": ["The bands are r²SCAN's, corrected by a fit to HSE06's own levels at 50 k-points. Near the edges the fit misses a point that is left out of it by about 8 meV, on average.", "The bands have a gap of 4.18 eV, against a gap of 3.36 eV in r²SCAN with spin–orbit coupling.", "Within 0.3 eV of their bottom, the conduction bands have minima at Γ (one valley). Near the valence band's top the fit misses one of HSE06's own levels by 38 meV.", "A null Seebeck coefficient at one doping is where the Fermi level would lie over 0.5 eV beyond the gap, which wasn't calculated."]}, "run_times": {"this_property": ["r²SCAN+SOC single point with band energies, 7 runs (14 atoms, 36 k-points): from 9 s (bands at 8 k-points) to 22 s (bands at 66 k-points) on 16 vCPUs (AMD EPYC), summing to 1.7 min.", "Gaussian-process model of a hybrid's correction to the bands, 4 runs: 1 to 3 s each on 4 vCPUs (AMD EPYC), summing to 8 s.", "HSE06+SOC single point with band energies, 3 runs (14 atoms, 3×3×3 k-mesh, light settings): from 89 s (bands at 12 k-points) to 1.8 min (bands at 18 k-points) on 16 vCPUs (AMD EPYC), summing to 4.8 min.", "BoltzTraP2, band interpolation and Boltzmann transport (14 atoms, 14 bands, 153 irreducible k-points): 7 s on 4 vCPUs (AMD EPYC).", "BoltzTraP2, band interpolation and search for valleys (14 atoms, 14 bands, 153 irreducible k-points): 3 s on 4 vCPUs (AMD EPYC).", "Together these used 1.8 vCPU-hours."]}}